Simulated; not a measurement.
{"formula": "C24H31KN4O16", "space_group": "P-1", "property": "effective masses", "method": {"name": "r²SCAN+rVV10 without spin–orbit coupling or phonons, as the bare bands' conductivity masses, averaged over each edge's carriers at 300 K", "program": "The DFT code and BoltzTraP2 26.3.1"}, "notes": ["A carrier's mass is the harmonic mean over directions.", "The distance to the next band is the least at one k-point, among the states within 0.1 eV of the edge.", "A density-of-states mass gives the effective density of states at 300 K, and can lie under the conductivity mass where a band isn't parabolic.", "Values are capped at 50 mₑ. A heavier mass is only rough, and the interpolation's noise can make it far too light.", "Coordinates of k are in the reciprocal axes of the conventional cell.", "The remaining notes are on the crystal's structure and ground state.", "The gap in r²SCAN+rVV10 is typically 20 to 30% too narrow, by our tests."], "caution": "Some of these results are doubtful; see the notes after them.", "structure": {"cell": {"a": 7.216, "b": 10.307, "c": 10.088, "alpha": 82.68, "beta": 71.61, "gamma": 85.05}, "sites": [["K", "1a", 0, 0, 0], ["C", "2i", 0.0394, 0.2919, 0.6156], ["C", "2i", 0.052, 0.1875, 0.5319], ["C", "2i", 0.1436, 0.722, 0.8007], ["C", "2i", 0.1476, 0.4021, 0.5646], ["C", "2i", 0.1648, 0.3141, 0.0311], ["C", "2i", 0.1796, 0.2053, 0.3915], ["C", "2i", 0.2612, 0.8274, 0.7008], ["C", "2i", 0.2767, 0.41, 0.4299], ["C", "2i", 0.2921, 0.312, 0.3424], ["C", "2i", 0.3527, 0.2433, 0.9579], ["C", "2i", 0.4227, 0.0187, 0.691], ["C", "2i", 0.4827, 0.1041, 0.7785], ["O", "2i", 0.0361, 0.2198, 0.1201], ["O", "2i", 0.0473, 0.9159, 0.4215], ["O", "2i", 0.1266, 0.8197, 0.1732], ["O", "2i", 0.1483, 0.6078, 0.1922], ["O", "2i", 0.311, 0.1606, 0.8695], ["O", "2i", 0.3279, 0.9091, 0.7782], ["O", "2i", 0.3628, 0.6147, 0.4489], ["O", "2i", 0.4595, 0.4883, 0.7265], ["N", "2i", 0.0869, 0.7127, 0.2408], ["N", "2i", 0.4006, 0.5188, 0.3809], ["H", "1b", 0, 0, 0.5], ["H", "2i", 0.0994, 0.3666, 0.9536], ["H", "2i", 0.1161, 0.6487, 0.74], ["H", "2i", 0.1365, 0.4779, 0.6317], ["H", "2i", 0.1919, 0.3865, 0.093], ["H", "2i", 0.1861, 0.1311, 0.323], ["H", "2i", 0.1699, 0.8862, 0.6445], ["H", "2i", 0.2233, 0.6727, 0.8709], ["H", "2i", 0.3228, 0.0751, 0.64], ["H", "2i", 0.3931, 0.3217, 0.2369], ["H", "2i", 0.3852, 0.7831, 0.6228], ["H", "2i", 0.4142, 0.1844, 0.0345], ["H", "2i", 0.4593, 0.3145, 0.8956], ["H", "2i", 0.4269, 0.819, 0.2907], ["H", "2i", 0.4301, 0.9533, 0.1607], ["H", "2i", 0.4476, 0.0137, 0.3914]], "relaxed_in": "r²SCAN+rVV10", "starting_structure": "a measured one from the Crystallography Open Database"}, "values": {"electron_mass_mₑ": 26, "electron_masses_by_direction_mₑ": {"at 18° from [11−1]": 13, "at 16° from [1−11]": 26, "at 10° from [1−1−1]": "over 50"}, "electron_density_of_states_mass_mₑ": 12, "effective_density_of_conduction_states_at_300_K_per_cm3": 1e+21, "conduction_bottom_at": "zone-boundary point k = (0.5, 0.5, 0)", "distance_to_the_next_conduction_band_eV": 0.0, "hole_mass_mₑ": 4.0, "hole_masses_by_direction_mₑ": {"at 21° from [110]": 2.0, "along [1−10]": 4.5, "at 2° from the normal to the ab plane": 38}, "hole_density_of_states_mass_mₑ": 4.0, "effective_density_of_valence_states_at_300_K_per_cm3": 2e+20, "valence_top_at": "zone-boundary point k = (0.5, 0.5, 0)", "distance_to_the_next_valence_band_eV": 0.11}, "ground_state": {"method": "r²SCAN+rVV10", "program": "dft", "energy_above_hull_meV_per_atom": 407, "magnetic_order": "none"}, "notes_on_the_results": {"notes": ["Electrons, whose edge lies at the zone-boundary point k = (0.5, 0.5, 0): 13.4 mₑ at 18° from [11−1], 25.7 at 16° from [1−11] and 270 at 10° from [1−1−1], with a harmonic mean of 25.6. Their density-of-states mass, with all bands and valleys, is 11.7 mₑ. At the edge's own wavevector, the next band lies 0.09 eV higher. Among the states within 0.1 eV of the edge, that vertical distance falls to zero.", "The remaining notes are on the crystal's structure and ground state.", "Its volume ends 8% smaller than in the measured structure from which it began. The calculation leaves out thermal and zero-point expansion."], "on_the_method": {"known_error": "We have no test on bands as narrow as its electrons' and holes', whose masses depend strongly on the functional, and whose real carriers often hop as small polarons."}}, "run_times": {"this_property": ["r²SCAN+rVV10 single point with band energies, 4 runs (76 atoms, 18 k-points): from 22 s (bands at 42 k-points) to 1.8 min (bands at 320 k-points) on 16 vCPUs (AMD EPYC), summing to 4.9 min.", "BoltzTraP2, band interpolation and Boltzmann transport (76 atoms, 10 bands, 295 irreducible k-points): 2 s on 4 vCPUs (AMD EPYC).", "Together these used 78 vCPU-minutes."]}}